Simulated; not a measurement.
{"formula": "Na2Tl3OsO6", "space_group": "C2/m", "property": "Mössbauer parameters", "of": {"nucleus": "189Os"}, "method": {"name": "r²SCAN", "program": "dft", "known_error": "These runs use the DFT code's usual PAW data, as the ground state did."}, "notes": ["The parameters are for atoms at rest. Velocities are for the γ ray of 36.2 keV. The coupling is eQVzz, for the ground level's tabulated quadrupole moment Q of +860 mb (Stone, IAEA, INDC(NDS)-0833, 2021).", "The hyperfine field rests on the calculated magnetic order, leaves out its orbital and dipolar parts, which can be as large, and isn't given as a value. It has hardly been tested at this nucleus, and may be several times off.", "The isomer shift is against a source of ¹⁸⁹Ir, from the density at the nucleus by a straight line that is fitted to the measured shifts of 5 sites. So few sites, none of them in an alloy, make the known error itself unsure, and three of them are complex ions, which we calculated in salts of our own choice. We haven't compared this nucleus's calculated couplings with measured ones.", "Spin–orbit coupling is left out, which can move the gradients at and beside Tl and Os. In our tests it moved some heavy elements' by next to nothing, and Bi's in Bi₂Se₃ by over half.", "The gradients are those of the magnetic state, whose order, uneven filling of the orbitals or slight distortion can give a site a gradient or an asymmetry that the structure's symmetry forbids.", "The gradient at Os depends on how its open d shell is filled, which spin–orbit coupling, left out here, can change. In our tests on four salts of Fe with nearly degenerate d orbitals, the splittings were mostly 1.6 to 3 times too large.", "Where the asymmetry is near 1, the signs and Vzz's axis say little.", "The remaining notes are on the crystal's structure and ground state.", "Without a U, r²SCAN can turn an insulating oxide or halide with moments into a metal.", "The magnetic orders were compared without spin–orbit coupling, which is strong on Os, and can change which is lowest.", "r²SCAN can give a metal moments that are too large, or that the real one lacks, and can choose the wrong order."], "values": {"sites": {"Os": {"isomer_shift_mm_per_s": -1.45, "quadrupole_coupling_mm_per_s": 7.62, "Vzz_1e21_V_per_m2": 10.7, "asymmetry": 0.92, "Vzz_axis": "towards a neighbouring O", "contact_hyperfine_field_T": null}}}, "structure": {"cell": {"a": 5.913, "b": 10.32, "c": 6.186, "beta": 105.23}, "sites": [["Na", "4g", 0, 0.1683, 0], ["Tl", "2c", 0, 0, 0.5], ["Tl", "4h", 0, 0.3309, 0.5], ["Os", "2b", 0, 0.5, 0], ["O", "4i", 0.3081, 0, 0.2146], ["O", "8j", 0.1915, 0.371, 0.1703]], "relaxed_in": "r²SCAN", "starting_structure": "a calculated one from the Alexandria database"}, "ground_state": {"method": "r²SCAN", "program": "dft", "energy_above_hull_meV_per_atom": 13, "magnetic_order": "ferromagnetic"}, "notes_on_the_results": {"notes": ["At Os the calculation gives a contact hyperfine field of −40.2 T, counted as positive along the crystal's net spin moment.", "By Löwdin's projections in the DFT code, Os's d orbitals hold 5.56 electrons, and dxy + dx²−y² − (dxz + dyz)/2 − dz² is −0.17, with z along the axis of Vzz. These counts move charge from anions to cations, so they compare only between sites with like neighbours, and to about 0.03 electron. A positive imbalance makes Vzz more positive, but uneven p orbitals, which aren't counted, often outweigh it."]}, "run_times": {"this_property": ["r²SCAN single point with electric field gradients (12 atoms, 1,210 k-points, spin-polarised): 2.1 min on 16 vCPUs (Intel Xeon).", "r²SCAN single point with electric field gradients on a coarser k-mesh as a check (12 atoms, 525 k-points, spin-polarised): 41 s on 16 vCPUs (Intel Xeon).", "r²SCAN single point (12 atoms, 600 k-points, spin-polarised): 1.8 min on 16 vCPUs (Intel Xeon).", "Together these used 74 vCPU-minutes."]}}